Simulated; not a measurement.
{"formula": "Fe14ZnGa", "space_group": "Cmmm", "property": "electric field gradients and quadrupole couplings", "method": {"name": "r²SCAN", "program": "dft", "known_error": "In our tests on 74 crystals, none a known magnet or with a U, 83 quadrupole couplings lay typically 10% from the measured ones, but small ones can be far off, and in four salts with nearly degenerate d orbitals Fe's Mössbauer splittings were mostly 1.6 to 3 times too large."}, "notes": ["The gradients are for atoms at rest. Vzz is the tensor's principal value of largest size. A coupling is the size of eQVzz/h, for the isotope's tabulated quadrupole moment Q (Stone, IAEA, INDC(NDS)-0833, 2021). A site's number counts its element's sites in the structure's order.", "The gradients are those of the magnetic state, whose order, uneven filling of the orbitals or slight distortion can give a site a gradient or an asymmetry that the structure's symmetry forbids. Where it makes a site's atoms differ, the largest is given. An NQR line leaves out the hyperfine field of that order, which would split it.", "The remaining notes are on the crystal's structure and ground state.", "r²SCAN puts the magnetic metals Cr, Fe and Co too low in energy beside many of their compounds, so one that has been made can seem unstable, most of all where that element is among its competing phases.", "r²SCAN can give a metal moments that are too large, or that the real one lacks, and can choose the wrong order."], "caution": "Some of these results are doubtful; see the notes after them.", "structure": {"cell": {"a": 5.883, "b": 8.06, "c": 8.05}, "sites": [["Fe", "2a", 0, 0, 0], ["Fe", "2b", 0.5, 0, 0], ["Fe", "4e", 0.25, 0.25, 0], ["Fe", "4f", 0.25, 0.25, 0.5], ["Fe", "8n", 0, 0.249, 0.2527], ["Fe", "8o", 0.2516, 0, 0.2446], ["Zn", "2c", 0.5, 0, 0.5], ["Ga", "2d", 0, 0, 0.5]], "relaxed_in": "r²SCAN", "starting_structure": "a calculated one from the Alexandria database"}, "values": {"sites": {"Fe1": {"Vzz_1e21_V_per_m2": 0.36, "asymmetry": 0.44}, "Fe2": {"Vzz_1e21_V_per_m2": -0.52, "asymmetry": 0.41}, "Fe3": {"Vzz_1e21_V_per_m2": 1.25, "asymmetry": 0.19}, "Fe4": {"Vzz_1e21_V_per_m2": 6.77, "asymmetry": 0.82}, "Fe5": {"Vzz_1e21_V_per_m2": -1.75, "asymmetry": 0.53}, "Fe6": {"Vzz_1e21_V_per_m2": 3.26, "asymmetry": 1.0}, "Zn": {"Vzz_1e21_V_per_m2": 3.19, "asymmetry": 0.16, "isotope": "67Zn", "quadrupole_coupling_size_MHz": 9.41, "highest_NQR_line_MHz": 2.81}, "Ga": {"Vzz_1e21_V_per_m2": 2.3, "asymmetry": 0.58, "Vzz_axis": "along a", "isotope": "69Ga", "quadrupole_coupling_size_MHz": 9.5, "highest_NQR_line_MHz": 5.01}}}, "ground_state": {"method": "r²SCAN", "program": "dft", "energy_above_hull_meV_per_atom": 15, "magnetic_order": "ferromagnetic"}, "notes_on_the_results": {"notes": ["By Löwdin's projections, Ga's p orbital along the axis of Vzz holds 1.03 electrons, and the two across it 1.04 each on average. These counts move charge from anions to cations, so they compare only between sites with like neighbours, and to about 0.03 electron. In our tests an imbalance of under 0.2 electron followed the gradient poorly.", "At Fe1, Fe2, Fe3, Fe4, Fe5, Fe6 and Zn, a coarser mesh of k-points may change the gradient by up to a quarter, or by 0.04 × 10²¹ V/m² where it is small.", "Where the asymmetry is near 1, Vzz's sign and axis say little."]}, "run_times": {"this_property": ["r²SCAN single point with electric field gradients, 2 runs (16 atoms, spin-polarised): 73 s (500 k-points) and 82 s (968 k-points) on 16 vCPUs.", "r²SCAN single point (16 atoms, 1,152 k-points, spin-polarised): 1.7 min on 16 vCPUs (AMD EPYC).", "Together these used 69 vCPU-minutes."]}}